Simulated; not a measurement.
{"formula": "Y2Zr2O7", "space_group": "Fd-3m", "property": "electric field gradients and quadrupole couplings", "method": {"name": "r²SCAN", "program": "dft", "known_error": "In our tests on 74 crystals, 83 quadrupole couplings of various elements lay typically 10% from the measured ones, and within 25% four times in five, though small ones can be far off."}, "notes": ["The gradients are for atoms at rest. Vzz is the tensor's principal value of largest size. A coupling is the size of eQVzz/h, for the isotope's tabulated quadrupole moment Q (Stone, IAEA, INDC(NDS)-0833, 2021). A site's number counts its element's sites in the structure's order.", "The remaining notes are on the crystal's structure and ground state.", "The gap in r²SCAN is typically 20 to 30% too narrow, by our tests."], "caution": "Some of these results are doubtful; see the notes after them.", "structure": {"origin_choice": 2, "cell": {"a": 10.493}, "sites": [["Y", "16c", 0, 0, 0], ["Zr", "16d", 0.5, 0.5, 0.5], ["O", "8a", 0.125, 0.125, 0.125], ["O", "48f", 0.4099, 0.125, 0.125]], "relaxed_in": "r²SCAN", "starting_structure": "a calculated one from the Materials Project"}, "values": {"sites": {"Y": {"Vzz_1e21_V_per_m2": -9.89, "asymmetry": 0.0}, "Zr": {"Vzz_1e21_V_per_m2": 17.0, "asymmetry": 0.0, "isotope": "91Zr", "quadrupole_coupling_size_MHz": 72.5, "highest_NQR_line_MHz": 21.7}, "O1": {"Vzz_1e21_V_per_m2": 0.0}, "O2": {"Vzz_1e21_V_per_m2": 2.94, "asymmetry": 0.92, "Vzz_axis": "along ⟨100⟩", "isotope": "17O", "quadrupole_coupling_size_MHz": 1.82, "highest_NQR_line_MHz": 0.488}}}, "ground_state": {"method": "r²SCAN", "program": "dft", "energy_above_hull_meV_per_atom": 55, "magnetic_order": "none"}, "notes_on_the_results": {"notes": ["By Löwdin's projections, O2's p orbital along the axis of Vzz holds 1.65 electrons, and the two across it 1.69 each on average. These counts move charge from anions to cations, so they compare only between sites with like neighbours, and to about 0.03 electron. In our tests an imbalance of under 0.2 electron followed the gradient poorly.", "Where the asymmetry is near 1, Vzz's sign and axis say little.", "The remaining notes are on the crystal's structure and ground state.", "Learned potentials relaxed some other structures of this formula and put them higher, and DFT didn't calculate them, so one may still be lower."]}, "run_times": {"this_property": ["r²SCAN single point with electric field gradients (22 atoms, 5×5×5 k-mesh): 7 s on 4 vCPUs (AMD EPYC).", "r²SCAN single point (22 atoms, 5×5×5 k-mesh): 10 s on 4 vCPUs (AMD EPYC).", "Together these used 68 vCPU-seconds."]}}